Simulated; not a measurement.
{"formula": "Zn2GeO4", "space_group": "Fd-3m", "property": "band gap under pressure", "method": {"name": "r²SCAN, from cells of slightly less and more volume with the shape and atoms relaxed, at 0 K", "program": "dft", "known_error": "In our tests of r²SCAN on nine mostly stiff crystals without moments, the gap's dE/d ln V was on average 1.0 eV from the measured one and its dE/dP 7 meV per GPa, though a soft crystal's error per GPa can be many times that."}, "notes": ["The remaining notes are on the crystal's structure and ground state.", "The gap of an oxide of Zn, Cd, In or tetravalent Sn in r²SCAN is often half the real one."], "caution": "The crystal's structure or ground state is in some doubt; see the notes after the results.", "structure": {"origin_choice": 2, "cell": {"a": 8.329}, "sites": [["Zn", "16c", 0, 0, 0], ["Ge", "8b", 0.375, 0.375, 0.375], ["O", "32e", 0.2514, 0.2514, 0.2514]], "relaxed_in": "r²SCAN", "starting_structure": "a calculated one from the Open Quantum Materials Database"}, "values": {"gap_slope_with_pressure_meV_per_GPa": 32.1, "gap_slope_with_log_volume_eV": -6.25, "least_direct_gap_slope_with_log_volume_eV": -6.25, "hydrostatic_bulk_modulus_GPa": 195}, "measured": ["Measured on Zn2GeO4 (R-3): bulk modulus 117.8 GPa (powder, 295 K, synchrotron X-ray diffraction in a diamond anvil cell)."], "ground_state": {"method": "r²SCAN", "program": "dft", "energy_above_hull_meV_per_atom": 44, "band_gap_eV": 2.21, "magnetic_order": "none"}, "notes_on_the_results": {"notes": ["With 2% less and more volume (steps of 0.02 in ln V), and the shape and atoms relaxed, the pressure changes by +4.07 and −3.72 GPa, which is a bulk modulus of 195 GPa.", "The r²SCAN gap changes by +125 meV when squeezed and by −125 meV when stretched, so dE/d ln V is −6.25 eV and dE/dP is 32.1 meV per GPa.", "The gap stays direct, so the least direct gap has nearly the same slope.", "The remaining notes are on the crystal's structure and ground state.", "The crystal lies 44 meV per atom above another structure of this formula, one from Alexandria in space group P4_122.", "Another structure of this formula, a measured one (COD 9014631) in space group R-3, lies 36 meV per atom below the crystal."]}, "run_times": {"this_property": ["r²SCAN relaxation in a fixed cell, 2 runs (14 atoms, 7×7×7 k-mesh): 5 s (1 step) and 7 s (3 steps) on 16 vCPUs (AMD EPYC).", "r²SCAN relaxation in a fixed cell (14 atoms, 7×7×7 k-mesh, 3 steps): 16 s on 4 vCPUs (AMD EPYC).", "r²SCAN single point with band energies, 3 runs (14 atoms, 4×4×4 k-mesh, bands at 22 k-points): 8 to 9 s each on 4 vCPUs (AMD EPYC), summing to 26 s.", "Together these used 6.0 vCPU-minutes."]}}